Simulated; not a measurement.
{"formula": "La2CuZn", "space_group": "P4/mmm", "property": "optical response and colour of a metal", "method": {"name": "r²SCAN", "program": "dft", "known_error": "In our tests on 21 metals, its reflectance near 633 nm missed the measured one by 4 percentage points in the median, but by 19 to 28 in copper, TiN and AuAl₂, and in an earlier test by 38 in VN."}, "notes": ["The spectrum is that of independent particles, without local fields or spin–orbit coupling. The free electrons' damping isn't calculated, but taken as 0.1 eV. The transitions between bands are smeared by 0.1 eV, and their lifetimes, which would smooth peaks and dips, are left out.", "A reflectance is a flat surface's at normal incidence, and the colour is that of its mirror reflection in daylight. They and ε are means over polarisations. The film is free-standing and has that mean ε, and the sunlight is AM1.5G. The sphere is far smaller than the wavelength, and a value for a range is a mean over photon energy.", "r²SCAN puts the filled d bands of Cu too high, so any transitions from them begin too low, in a true metal by some tenths of an eV. r²SCAN misplaces the f levels of La, so the transitions from or to them are unreliable.", "The lowest plasmon is taken as the first energy at which ε₁ rises through zero with an ε₂ under 2, or under 5 if that zero is sharp. The strongest peak of energy loss can lie far higher. Over 8 eV ε₁ often grazes zero, so the plasmon can be many eV wide, and another zero could have counted. Its energy hasn't been tested against measurement."], "caution": "The crystal's structure or ground state is in some doubt; see the notes after the results.", "values": {"unscreened_plasma_energy_of_free_electrons_eV": 4.39, "least_unscreened_plasma_energy_over_polarisations_eV": 4.32, "polarisation_of_plasmon_and_onset": "none, as they are those of the mean ε", "lowest_plasmon_eV": 11.59, "interband_onset_eV": null, "reflectance_percent": {"450 nm": 55, "550 nm": 58, "633 nm": 56, "650 nm": 57}, "permittivity_at_633_nm": {"ε1": -3.9, "ε2": 18}, "interband_ε2": {"0.5 eV": 63, "0.75 eV": 35, "1 eV": 23, "1.25 eV": 23, "1.5 eV": 22, "2 eV": 18, "3 eV": 8.5, "5 eV": 6.3}, "plasmonic_quality_−ε1/ε2_at_633_nm": 0.22, "colour_CIELAB": {"L*": 81, "a*": -2, "b*": 3, "C*": 3}, "sunlight_absorbed_by_an_opaque_piece_percent": 39, "daylight_through_a_10_nm_film_percent": 26, "width_of_hyperbolic_range_eV": 0.0, "absorption_of_a_small_sphere_in_water_um2_per_um3": {"400 to 700 nm": 22, "700 to 1350 nm": 6.2}, "mean_interband_ε2_from_800_to_2500_nm": 30}, "structure": {"cell": {"a": 5.233, "c": 3.715}, "sites": [["La", "2e", 0, 0.5, 0.5], ["Cu", "1a", 0, 0, 0], ["Zn", "1c", 0.5, 0.5, 0]], "relaxed_in": "r²SCAN", "starting_structure": "a calculated one from the Alexandria database"}, "ground_state": {"method": "r²SCAN", "program": "dft", "energy_above_hull_meV_per_atom": 43, "magnetic_order": "none"}, "notes_on_the_results": {"notes": ["The free electrons' plasma energy is 4.39 eV (4.3 across c and 4.5 along c). The mean ε₁ first rises through zero at 4.23 eV, but with an ε₂ of 7.8 that is too damped to count as a plasmon. The lowest zero that is sharp, or has little loss, is the plasmon at 11.59 eV.", "Up to 8 eV, the mean ε₂ of the transitions between bands has a local peak of 8.9 at 4.4 eV. It is already over 1 at 0.3 eV, the lowest energy that is looked at, so no onset is given. A clear window, in which it stays under 1 just above the plasmon, is looked for only where the plasmon lies under 5 eV.", "At 633 nm, depending on the polarisation, it reflects 56% across c and 58% along c, a contrast of 3 points by the unrounded values.", "The absorption of a small sphere of it in water has no strong, clear peak between 0.5 and 5 eV, but rises to 80 μm² per μm³ by 5 eV. The sphere's plasmon needs ε₁ near −3.5 and a small ε₂.", "From 4.17 eV to 4.37 eV, ε₁ is negative for one polarisation and positive for another. But to count as hyperbolic it has to be larger in size than ε₂ in both, and no such range is 0.05 eV wide. Within that stretch it comes nearest at 4.33 eV, where ε is −0.33 + 8.6i across c and 0.26 + 8.1i along c.", "The remaining notes are on the crystal's structure and ground state.", "Another structure of this formula, one built by analogy with a form of Tb₂CuZn, in space group P4/mmm too but with its atoms arranged differently, lies 12 meV per atom below the crystal."]}, "run_times": {"this_property": ["r²SCAN single point with independent-particle optics (4 atoms, 588 k-points, 294-point k-mesh for the optics, 81 bands, k·p interpolation between the k-points): 74 s on 4 vCPUs (Intel Xeon)."]}}